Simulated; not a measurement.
{"formula": "FeU2S5", "space_group": "C2/c", "property": "magnetic ground state among collinear orders", "method": {"name": "r²SCAN", "program": "dft", "known_error": "On compounds of Ce, Yb and the actinides in our tests, it told rightly whether a magnet has a net moment or is an antiferromagnet in 29 of 41, and gave moments to 30 of 43 that have no magnetic order."}, "notes": ["The moments are spins alone, and a site's is that within a sphere whose radius is about 0.4 of its atom's shortest bond.", "A label such as S2 counts that element's sites, in the structure's order.", "The values with spin–orbit coupling rest on a further run, with no atom moved and the spins started along c. All the others leave it out.", "A partly filled 5f shell has several states in r²SCAN, and a calculation can end in one that is up to 0.1 eV per atom above the lowest, with another gap and another ranking of the magnetic orders.", "The moments on uranium are the spins alone, without the orbital moment, which opposes the spin and is usually as large or larger. The real moments on uranium, and their order, may be quite different, or they may vanish.", "The fillings of the 5f orbitals in these states weren't compared, so some of the difference between them may not be a coupling of the spins.", "r²SCAN puts the filled 5f levels of uranium too high and the empty ones too low, so the real gap may be much wider than r²SCAN's.", "With spin–orbit coupling a gap in r²SCAN is usually too narrow, so it needn't be nearer the real one than the gap without."], "caution": "Some of these results are doubtful; see the notes after them.", "structure": {"cell": {"a": 14.809, "b": 6.376, "c": 6.993, "beta": 97.69}, "sites": [["Fe", "4c", 0.25, 0.25, 0], ["U", "8f", 0.1062, 0.2202, 0.583], ["S", "4e", 0, 0.075, 0.25], ["S", "8f", 0.0918, 0.3796, 0.9307], ["S", "8f", 0.2193, 0.0758, 0.3112]], "relaxed_in": "r²SCAN", "starting_structure": "a calculated one from the Materials Project"}, "values": {"magnetic_order": "antiferromagnetic", "kind_of_order_is_decided_in_this_method": true, "net_moment_μB_per_formula_unit": 0.0, "site_moments_μB": {"Fe": [3.41, -3.41], "U": [1.95, -1.95], "S2": [0.06, -0.06]}, "with_spin_orbit": {"sizes_of_spin_moments_μB": {"Fe": 3.4, "U": 1.82}}, "without_it_on_the_same_k_points": {"sizes_of_spin_moments_μB": {"Fe": 3.41, "U": 1.95}}, "list_of_orders": [{"order": "the ground state's order (spins opposed in all of the Fe–U pairs at 3.43 Å, all of the U–U pairs at 4.20 Å, none at 4.21 Å, all of the Fe–Fe pairs at 4.74 Å, all of the Fe–U pairs at 4.87 Å and all of the U–U pairs at 5.03 Å)", "energy_meV_per_magnetic_atom": -39}, {"order": "spins opposed in all of the Fe–U pairs at 3.43 Å, none of the U–U pairs at 4.20 Å, all at 4.21 Å, all of the Fe–Fe pairs at 4.74 Å, all of the Fe–U pairs at 4.87 Å and all of the U–U pairs at 5.03 Å", "energy_meV_per_magnetic_atom": -36}, {"order": "spins opposed in half of the Fe–U pairs at 3.43 Å, none of the U–U pairs at 4.20 Å, none at 4.21 Å, all of the Fe–Fe pairs at 4.74 Å, half of the Fe–U pairs at 4.87 Å and none of the U–U pairs at 5.03 Å", "energy_meV_per_magnetic_atom": -35}, {"order": "Fe opposed to U (spins opposed in all of the Fe–U pairs at 3.43 Å, none of the U–U pairs at 4.20 Å, none at 4.21 Å, none of the Fe–Fe pairs at 4.74 Å, all of the Fe–U pairs at 4.87 Å and none of the U–U pairs at 5.03 Å)", "energy_meV_per_magnetic_atom": -16.5}, {"order": "parallel spins", "energy_meV_per_magnetic_atom": 0}]}, "ground_state": {"method": "r²SCAN", "program": "dft", "energy_above_hull_meV_per_atom": 0}, "notes_on_the_results": {"notes": ["By their coarse meshes of k-points, the list's energies can be several meV off.", "Spins are opposed in all of the Fe–U pairs at 3.38 Å and in none at 3.77 Å. The pairs that S bridges at over 140° are Fe–S–Fe at 4.73 Å (142°), all opposed; Fe–S–U at 5.23 Å (140°), all parallel; and U–S–U at 5.26 Å (141°) and 5.58 Å (151°), all opposed.", "This is the lowest state found from 20 collinear starts. The list's distances and energies, per Fe or U atom, are from rougher runs with fewer k-points, on the structure relaxed from parallel spins. With the two compared states relaxed and with the full k-points, this state lies 47 meV per Fe or U atom below parallel spins. The list leaves out further states, from −35 up. In the list, the state at 0 is a metal."]}}